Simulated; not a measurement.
{"fragment": "H", "formula": "H", "covered_by": "H*, 24 in the cell, or 16.4 a nm²", "face": "θ-CuAl₂(001)", "about": "Part of a network of reactions for the thermal atomic layer deposition of CuAl2 on itself. The slab was cut from the crystal at rev-vdW-DF2's lattice (a = 6.044, c = 4.870 Å), and is 7.1 Å thick, with its lowest 55% of atoms held and Al outermost. In rev-vdW-DF2 it had the lowest surface energy of 29 endings of 9 low-index faces that aren't polar, each in its smallest cell, at chemical potentials midway between those of the film's equilibria with its two neighbouring solids. In rev-vdW-DF2's tests of this slab with Cl, CO and an adatom, a finer k-mesh than the energies' moved an energy of adsorption by up to 0.07 eV (5.8%), a wider cell (where the site was the same) by 0.02 eV (1.8%), and more held layers by 0.10 eV (8.0%), where the percentages are of those energies' mean size. The film is taken to be this form of the crystal, though it may grow in another, or be amorphous.", "method": "Plane-wave PAW DFT in our DFT code. rev-vdW-DF2 made the structures and vibrations, from starts that learned potentials proposed, and r²SCAN+rVV10, optB88-vdW and RPBE are single points on those structures. optB88-vdW is close kin to rev-vdW-DF2, so their agreement shows little. RPBE has no dispersion, so it binds large fragments too weakly, to the slab and to each other. A star marks what is adsorbed. Energies are electronic, with no zero-point energy unless they say so. PET-MAD ran with D3 dispersion. The slab is Al64Cu24, with its lowest 48 atoms held, in a cell of 1.46 nm² by 22.5 Å, with a dipole correction. Its k-mesh is 3×3 for structures and 3×3 for energies, which are extrapolated from a Gaussian smearing of 0.2 eV. Each energy had a search for lower electronic states. rev-vdW-DF2's also tested for a magnet, and the other methods have spin only where it found one. In a bond or a structure the slab's atoms are marked (s) and the layer's (l), and z is from the slab's highest atom under the layer alone. Atoms count as bonded within 1.22 times the sum of their covalent radii plus 0.1 Å, and hollows of different stacking aren't told apart. Wavenumbers are with the slab held still, so by the reduced mass the stretch of a bond to one of its atoms is too low, by up to about half where that atom is much the lighter. The layer is held still too, so the stretch of a heavy atom's bond to one of its light atoms can be several times too low. The layer's copies are spectators, and whatever the equation names is added to them. Every structure has that same count, which stay whole on the slab but are arranged anew, and its energy is taken against the layer alone, as its own search arranged it, which needn't be the lowest way. What is added can squeeze the spectators into the rest of a small cell, which can cost more than on a wide face at this coverage. Only a metal atom that is added, bare or in a complex, may bond to spectators, and not if one of its ligands is their like. Any other bond to one counts as another species, and so as another step. Whether such a layer would form, or last at a process's temperature, isn't tested here.", "the_layer_alone_in_rev-vdW-DF2": {"copies_by_their_bonds": {"H to 2 Al": 12, "H to 1 Al": 11, "H to 1 Al and 1 Cu": 1}, "copies_under_a_slab_atom": 2, "it_rebuilds_the_face": "It moves atoms of the slab by up to about 1.5 Å."}, "known_errors": ["Against 9 binding energies of H, O and small molecules on Ru, Rh and Ir, derived from measurements, the mean absolute error was 0.33 eV (29% of the mean size) in rev-vdW-DF2, 0.49 (43%) in r²SCAN+rVV10, 0.33 (29%) in optB88-vdW and 0.29 (25%) in RPBE. In rev-vdW-DF2, all of them were too strong. RPBE's error is mostly that of NH₃ and two alkanes, which it binds too weakly or not at all. In rev-vdW-DF2, 7 differences between them of over 0.2 eV (0.61 on average) were 25% off, and 100% had the right sign. So rev-vdW-DF2 missed our pass mark (0.2 eV and 25%, with differences under 50% off and 85% right in sign). Trends between faces are barely tested. No measured case had a halogen, a precursor or a large ligand, or was on Mo or a compound.", "That check is of clean faces. Among spectators only two values were checked, water's binding among O on Ru and CO's barrier to burning among O on Rh (with 0.44 of a layer, against the measured 0.5), and the mean absolute error was 0.18 eV (20% of the mean size) in rev-vdW-DF2, 0.33 (37%) in r²SCAN+rVV10, 0.18 (21%) in optB88-vdW and 0.27 (30%) in RPBE. These are too few for a pass.", "A lower arrangement may exist. A fragment that is no step's reactant has seldom had such a start.", "Of 161 random states and tops on covered faces, a search twice as long from another seed found one lower by over 0.1 eV for 29 (18%), by 1.12 eV at most, and only a higher one for 25. It found one for 1 of the 2 that had none.", "In 14 random cases with no spin in the narrower cells, VASP's r²SCAN+rVV10 gave the saddles' heights over their two ends within 0.008 eV of this program's on average (1.0% of their mean size), and 0.04 eV at worst."], "search": "The learned potential PET-MAD relaxed 120 starts, and then 64 changes to the lowest. Some were set aside, as a spectator rose out of contact with the slab (6 starts); it bonded to a spectator (1 start). Another learned potential relaxed the lowest again. DFT relaxed 5 of the proposed structures.", "reaction": "0.5 H2(g) → H*", "its_energy_eV": {"covered": {"rev-vdW-DF2": 0.03, "r²SCAN+rVV10": 0.1, "optB88-vdW": -0.02, "RPBE": 0.19, "range": "0.21 eV, of values near zero (0.12 eV without RPBE)", "signs": "too near zero to tell"}, "clean": {"rev-vdW-DF2": -0.09, "r²SCAN+rVV10": -0.07, "optB88-vdW": -0.14, "RPBE": -0.03}}, "rise_from_the_clean_face_eV": {"rev-vdW-DF2": 0.12, "r²SCAN+rVV10": 0.17, "optB88-vdW": 0.12, "RPBE": 0.22, "range": "0.10 eV, 63% of their mean size (0.05 eV without RPBE)", "signs": "agree"}, "in_rev-vdW-DF2": {"bonded": "H to 1 Al", "bonded_on_the_clean_face": "H to 1 Al", "bonds_to_the_slab_Å": {"H1–Al(s)": [1.6]}, "bader_charge_e": -0.67, "work_function_eV": {"the_layer_alone": 5.3, "with_it": 5.42}, "wavenumbers_cm-1": "424 569 1777", "to_the_nearest_spectators_Å": ["H1–H(l) 2.47", "H1–H(l) 2.60", "H1–H(l) 2.88"], "structure_Å": "H1 0.00 0.00 0.77; Al(s) 0.37 0.28 -0.76; H(l) -1.33 -1.53 -0.64; H(l) 1.75 1.36 -0.60; H(l) 2.82 -0.32 1.26"}, "notes_on_the_results": {"doubts": ["H*, with the layer, moves an atom of the slab by about 1.46 Å, so it doesn't simply lie on the face as that was cut."]}, "run_times": ["a search for a fragment's layers with the learned potential PET-MAD (123 atoms): 1,637 s on 16 vCPUs (AMD EPYC).", "anneals by molecular dynamics, and relaxations with a learned potential, and not DFT (112 atoms): 185 s on one shared H100.", "relaxations with a learned potential, and not DFT, 2 runs (112 to 113 atoms): 1 s each on one shared H100.", "rev-vdW-DF2 relaxation of a slab in our DFT code, 10 runs (112 to 113 atoms): 61 to 214 s each on 16 vCPUs (AMD EPYC, Intel Xeon).", "rev-vdW-DF2 single point on a slab in our DFT code, with a search for lower electronic states, 4 runs (112 to 113 atoms): 109 to 478 s each on 16 vCPUs (AMD EPYC, Intel Xeon).", "a search for a fragment's poses with the learned potential PET-MAD (89 atoms): 40 s on 16 vCPUs (AMD EPYC).", "a search for a fragment's poses among spectators with the learned potential PET-MAD (113 atoms): 492 s on 16 vCPUs (Intel Xeon).", "r²SCAN+rVV10 single point on a slab in our DFT code, with a search for lower electronic states, 2 runs (112 to 113 atoms): 119 to 120 s each on 16 vCPUs (AMD EPYC).", "optB88-vdW single point on a slab in our DFT code, with a search for lower electronic states, 2 runs (112 to 113 atoms): 40 to 72 s each on 16 vCPUs (AMD EPYC, Intel Xeon).", "RPBE single point on a slab in our DFT code, with a search for lower electronic states, 2 runs (112 to 113 atoms): 32 to 65 s each on 16 vCPUs (AMD EPYC, Intel Xeon).", "rev-vdW-DF2 force constants of an adsorbate by finite differences in our DFT code (113 atoms): 122 s on 16 vCPUs (AMD EPYC)."]}